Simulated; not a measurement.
{"formula": "LiCSO3F3", "space_group": "P2_1/c", "property": "orbital make-up of the electronic states", "method": {"name": "r²SCAN+rVV10, with Löwdin's projections of the states", "program": "our DFT code", "known_error": "In our tests on 61 crystals, our DFT code and VASP agreed within 0.05 eV on a centre and 1 point on a share nine times in ten, but another choice of orbitals often changes a share by 10 to 60% of itself, and typically moves a centre by 0.1 eV, or by 0.3 for an early metal's d and 0.7 for a metal's p."}, "notes": ["Our DFT code projects the states on free atoms' orbitals, made orthogonal by Löwdin's method, and our own script averages over energy, so counts and shares are approximate.", "A shell's centre is the mean energy of the middle 80% of its filled states, over all its element's atoms, and its marks are the means around their 10% and 90% points. Its count includes its share of the bonds, so a formally empty shell has one too.", "Energies are from the valence-band top, and states are counted down to −12 eV. A shell may have gaps between its marks, so its centre is a mean and needn't be a level. Weight in a distant band can pull a mark far out, and the centre too.", "The shares of the highest filled and the lowest empty state are means over any states that are degenerate with them. Those within 0.3 eV can differ, since a flatter band nearby can outweigh that state.", "The remaining notes are on the crystal's structure and ground state.", "The gap in r²SCAN+rVV10 is typically 20 to 30% too narrow, by our tests."], "caution": "Some of these results are doubtful; see the notes after them.", "structure": {"cell": {"a": 9.801, "b": 4.977, "c": 9.484, "beta": 93}, "sites": [["Li", "4e", 0.1035, 0.1116, 0.0927], ["C", "4e", 0.3501, 0.722, 0.4109], ["S", "4e", 0.1843, 0.6038, 0.915], ["O", "4e", 0.091, 0.6815, 0.4542], ["O", "4e", 0.1554, -0.0049, 0.2735], ["O", "4e", 0.2063, 0.0993, 0.5227], ["F", "4e", 0.3403, 0.5159, 0.3221], ["F", "4e", 0.3838, 0.6316, 0.5408], ["F", "4e", 0.4457, 0.6102, 0.8703]], "relaxed_in": "r²SCAN+rVV10", "starting_structure": "a measured one from the Crystallography Open Database"}, "values": {"filled_shells": {"C 2p": {"electrons_per_atom": 1.6, "centre_eV": -7.67, "lower_mark_eV": -10.7, "upper_mark_eV": -1.5}, "S 3p": {"electrons_per_atom": 1.6, "centre_eV": -6.43, "lower_mark_eV": -11.7, "upper_mark_eV": -3.5}, "O 2p": {"electrons_per_atom": 4.9, "centre_eV": -2.54, "lower_mark_eV": -6.2, "upper_mark_eV": -0.3}, "F 2p": {"electrons_per_atom": 5.3, "centre_eV": -4.83, "lower_mark_eV": -8.7, "upper_mark_eV": -2.6}}, "shares_within_0.3_eV_of_the_valence_band_top_percent": {"O 2p": 99, "the rest": 1}, "shares_within_0.3_eV_of_the_conduction_band_bottom_percent": {"O 2p": 8, "S 3p": 4, "C 2p": 4, "F 2p": 1, "the rest": 83}, "shares_of_the_highest_filled_state_percent": {"O 2p": 99, "the rest": 1}, "shares_of_the_lowest_empty_state_percent": {"O 2p": 8, "S 3p": 4, "C 2p": 4, "F 2p": 1, "the rest": 84}}, "ground_state": {"method": "r²SCAN+rVV10", "program": "our DFT code", "energy_above_hull_meV_per_atom": 135, "magnetic_order": "none"}, "notes_on_the_results": {"notes": ["What a shell has below the lowest energy that is counted, as in the 2s bands of N, O and F, is left out, so its count can be short. That limit may run through a band here, so the marks and centres of C 2p and S 3p may depend on it.", "The rest of the states lies in shells that aren't named, such as most elements' outer s, or in no orbital, as between the atoms. At the conduction-band bottom it is so large that the named shells are a poor description. Most metals' empty p shells aren't projected on, so their neighbours' counts and shares take in part of that weight.", "The remaining notes are on the crystal's structure and ground state.", "Its volume ends 7% smaller than in the measured structure from which it began. The calculation leaves out thermal and zero-point expansion."]}, "run_times": {"this_property": ["Our DFT code, r²SCAN+rVV10 single point with density of states (36 atoms, 45 k-points, 396-point k-mesh for the density of states): 56 s on 16 vCPUs (AMD EPYC)."]}}